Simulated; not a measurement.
{"formula": "NiSO4·H2O", "space_group": "C2/c", "property": "electric field gradients and quadrupole couplings", "method": {"name": "r²SCAN+U (U = 2.4 eV on Ni)", "program": "our DFT code", "known_error": "In our tests on 74 crystals, none a known magnet or with a U, 83 quadrupole couplings lay typically 10% from the measured ones, but small ones can be far off, and in four salts with nearly degenerate d orbitals Fe's Mössbauer splittings were mostly 1.6 to 3 times too large."}, "notes": ["The gradients are for atoms at rest. Vzz is the tensor's principal value of largest size. A coupling is the size of eQVzz/h, for the isotope's tabulated quadrupole moment Q (Stone, IAEA, INDC(NDS)-0833, 2021). A site's number counts its element's sites in the structure's order.", "The gradient at Ni is less sure than the known error says. In our repeats of gradients over 0.3 × 10²¹ V/m² that passed our other checks, our DFT code's and VASP's sizes differed by over a quarter at 17 of 48 sites of Ni and 12 of 44 of Ir, against 4% of all others.", "The gradients are those of the magnetic state, whose order, uneven filling of the orbitals or slight distortion can give a site a gradient or an asymmetry that the structure's symmetry forbids. Where it makes a site's atoms differ, the largest is given. An NQR line leaves out the hyperfine field of that order, which would split it.", "Our tests had no ²H. Where water or a CH₃, NH₃ or NH₄ group turns, a measured coupling is an average, and can be far smaller.", "The remaining notes are on the crystal's structure and ground state.", "In our tests on oxides of divalent Mn or Ni, the gap in r²SCAN with a U was mostly too narrow, by up to 1.8 eV.", "r²SCAN+U can choose the wrong magnetic order, or give one to a crystal that really has none."], "caution": "Some of these results are doubtful; see the notes after them.", "structure": {"cell": {"a": 6.762, "b": 7.693, "c": 7.409, "beta": 116.82}, "sites": [["Ni", "4c", 0.25, 0.25, 0], ["H", "8f", 0.0871, 0.0454, 0.7038], ["S", "4e", 0, 0.4107, 0.25], ["O", "4e", 0, 0.8793, 0.25], ["O", "8f", 0.0162, 0.302, 0.0943], ["O", "8f", 0.2009, 0.4767, 0.8425]], "relaxed_in": "r²SCAN+U (U = 2.4 eV on Ni)", "starting_structure": "a measured one from the Crystallography Open Database"}, "values": {"sites": {"Ni": {"Vzz_1e21_V_per_m2": 1.94, "asymmetry": 0.57, "isotope": "61Ni", "quadrupole_coupling_size_MHz": 7.59, "highest_NQR_line_MHz": 4.0}, "H": {"Vzz_1e21_V_per_m2": 3.01, "asymmetry": 0.06, "isotope": "2H", "quadrupole_coupling_size_MHz": 0.208, "highest_NQR_line_MHz": 0.159}, "S": {"Vzz_1e21_V_per_m2": -1.32, "asymmetry": 0.93, "isotope": "33S", "quadrupole_coupling_size_MHz": 2.21, "highest_NQR_line_MHz": 1.26}, "O1": {"Vzz_1e21_V_per_m2": 9.1, "asymmetry": 0.91, "Vzz_axis": "at 36° to the line to its nearest atom, an H", "isotope": "17O", "quadrupole_coupling_size_MHz": 5.63, "highest_NQR_line_MHz": 1.51}, "O2": {"Vzz_1e21_V_per_m2": 14.2, "asymmetry": 0.18, "Vzz_axis": "towards a neighbouring S", "isotope": "17O", "quadrupole_coupling_size_MHz": 8.82, "highest_NQR_line_MHz": 2.63}, "O3": {"Vzz_1e21_V_per_m2": 14.1, "asymmetry": 0.33, "Vzz_axis": "towards a neighbouring S", "isotope": "17O", "quadrupole_coupling_size_MHz": 8.71, "highest_NQR_line_MHz": 2.56}}}, "ground_state": {"method": "r²SCAN+U", "program": "our DFT code", "energy_above_hull_meV_per_atom": 0, "magnetic_order": "antiferromagnetic"}, "notes_on_the_results": {"notes": ["By Löwdin's projections, O1's p orbital along the axis of Vzz holds 1.49 electrons, and the two across it 1.80 each on average; O2's p orbital along the axis of Vzz holds 1.47 electrons, and the two across it 1.80 each on average; O3's p orbital along the axis of Vzz holds 1.46 electrons, and the two across it 1.80 each on average. These counts move charge from anions to cations, so they compare only between sites with like neighbours, and to about 0.03 electron. In our tests such counts followed large changes of a gradient, but not always those of about 10%.", "Where the asymmetry is near 1, Vzz's sign and axis say little."]}, "run_times": {"this_property": ["Our DFT code, r²SCAN+U single point with electric field gradients (36 atoms, 120 k-points, spin-polarised): 34 s on 16 vCPUs (AMD EPYC).", "Our DFT code, r²SCAN+U single point (36 atoms, 120 k-points, spin-polarised): 43 s on 16 vCPUs (AMD EPYC).", "Together these used 21 vCPU-minutes."]}}